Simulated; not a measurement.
{"formula": "IrPt2Zn3", "space_group": "Cmmm", "property": "electric field gradients and quadrupole couplings", "method": {"name": "r²SCAN", "program": "dft", "known_error": "In our tests on 74 crystals, 83 quadrupole couplings of various elements lay typically 10% from the measured ones, and within 25% four times in five, though small ones can be far off."}, "notes": ["Spin–orbit coupling is left out, which can move the gradients at and beside Ir and Pt. In our tests it moved some heavy elements' by next to nothing, and Bi's in Bi₂Se₃ by over half."], "caution": "Some of these results are doubtful; see the notes after them.", "structure": {"cell": {"a": 4.28, "b": 12.84, "c": 6.055}, "sites": [["Ir", "4i", 0, 0.3339, 0], ["Pt", "2a", 0, 0, 0], ["Pt", "2d", 0, 0, 0.5], ["Pt", "4j", 0, 0.3348, 0.5], ["Zn", "4l", 0, 0.5, 0.2452], ["Zn", "8n", 0, 0.1681, 0.2453]], "relaxed_in": "r²SCAN", "starting_structure": "a calculated one from the Alexandria database"}, "values": {"sites": null}, "ground_state": {"method": "r²SCAN", "program": "dft", "energy_above_hull_meV_per_atom": 13, "magnetic_order": "none"}, "notes_on_the_results": {"notes": ["The gradients are for atoms at rest. Vzz is the tensor's principal value of largest size, in 10²¹ V/m², and η its asymmetry. C_Q is the size of eQVzz/h, for ¹⁹¹Ir, which has spin 3/2 and Q = +816 mb (Stone, IAEA, INDC(NDS)-0833, 2021). A site's number counts its element's sites in the structure's order. None is given as a value, since a gradient at Ir didn't settle.", "The gradient at Ir didn't settle, since its Vzz of about +2.37 changes by 0.71 on a coarser mesh of k-points.", "Vzz at other sites: Pt1 +7.03, Pt2 −0.15, Pt3 −6.77, Zn1 −1.13 (with η = 0.89, so of unsure sign), Zn2 +0.75 (with η = 0.82, so of unsure sign). Vzz at Pt2 is unsure, since it changes much with the k-points.", "At another element's site that isn't called unsure, a coarser mesh of k-points may change the gradient by up to a quarter, or by 0.04 × 10²¹ V/m² where it is small."]}, "run_times": {"this_property": ["r²SCAN single point with electric field gradients (12 atoms, 1,050 k-points, 800 eV cutoff): 46 s on 16 vCPUs (AMD EPYC).", "r²SCAN single point with electric field gradients (12 atoms, 540 k-points, 800 eV cutoff): 2.3 min on 4 vCPUs (Intel Xeon).", "Together these used 21 vCPU-minutes."]}}